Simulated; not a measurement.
{"formula": "Pd2Be", "space_group": "I4/mmm", "property": "surface energy and work function", "of": {"face": "(0 0 1)", "termination": "Pd, with Be at 1.41 Å beneath it as cut"}, "method": {"name": "r²SCAN on a slab", "program": "dft", "known_error": "In our r²SCAN tests, work functions were 0.2 eV too low on average and up to 0.7 (37 faces of 16 crystals), and five elements' mean surface energies within 21% of measurement; compounds' are untested."}, "notes": ["The surface stress is rough: in our test on one face of a metal, it went from 0.8 to 1.9 N/m with the mesh and the thickness.", "The cut breaks 52.7 Pd–Pd (2.85 Å) bonds per nm², for the two new faces together.", "The slab is bare and stoichiometric. A learned potential (PET-OMat) chose its cut and starting positions, from which r²SCAN relaxed it. A reconstruction may have been missed, and no other thickness was tried."], "caution": "The crystal's structure or ground state is in some doubt; see the notes after the results.", "values": {"surface_energy_J_per_m2": 1.63, "work_function_eV": 4.65, "tensile_surface_stress_averaged_over_directions_N_per_m": 1.1, "outer_atoms_move_out_from_slab_middle_A": {"Pd": -0.03}}, "structure": {"cell": {"a": 2.754, "c": 9.789}, "sites": [["Pd", "4e", 0, 0, 0.3563], ["Be", "2a", 0, 0, 0]], "relaxed_in": "r²SCAN", "starting_structure": "a calculated one from the Materials Project", "slab": {"atoms": 9, "thickness_A": 14.7, "surface_cell": {"a": 2.75, "b": 2.75, "gamma": 90.0}}}, "ground_state": {"method": "r²SCAN", "program": "dft", "energy_above_hull_meV_per_atom": 0, "magnetic_order": "none"}, "notes_on_the_results": {"notes": ["The remaining notes are on the crystal's structure and ground state.", "Learned potentials relaxed some other structures of this formula and put them higher, and DFT didn't calculate them, so one may still be lower."]}, "run_times": {"this_property": ["The learned potential PET-OMat, first guess at the structure, which DFT may not use (3 atoms): 8 s on 4 vCPUs (AMD EPYC).", "The learned potential PET-OMat, screening and relaxations of candidate slabs, 3 runs (at most 112 atoms): from 21 s (1 face) to 87 s (13 faces) on 16 vCPUs, summing to 2.1 min.", "r²SCAN relaxation in a fixed cell (9 atoms, 196 k-points, cell with vacuum, 3 steps): 16 s on 4 vCPUs (AMD EPYC).", "r²SCAN relaxation in a fixed cell, 3 runs (cell with vacuum): from 24 s (18 atoms, 98 k-points, 4 steps) to 53 s (36 atoms, 56 k-points, 3 steps) on 16 vCPUs (AMD EPYC), summing to 1.8 min.", "r²SCAN single point, 5 runs: from 20 s (9 atoms, 400 k-points, cell with vacuum) to 45 s (6 atoms, 3,000 k-points) on 4 vCPUs (AMD EPYC), summing to 3.0 min.", "r²SCAN single point, 3 runs (cell with vacuum): from 32 s (21 atoms, 180 k-points) to 68 s (36 atoms, 120 k-points) on 16 vCPUs (AMD EPYC), summing to 2.3 min.", "Together these used 1.9 vCPU-hours.", "These runs were for 4 cuts of its faces together."]}}